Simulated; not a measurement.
{"formula": "P3N5", "space_group": "Imm2", "property": "electric field gradients and quadrupole couplings", "method": {"name": "r²SCAN", "program": "dft", "known_error": "In our tests on 74 crystals, 83 quadrupole couplings of various elements lay typically 10% from the measured ones, and within 25% four times in five, though small ones can be far off."}, "notes": ["The gradients are for atoms at rest. Vzz is the tensor's principal value of largest size. A coupling is the size of eQVzz/h, for the isotope's tabulated quadrupole moment Q (Stone, IAEA, INDC(NDS)-0833, 2021). A site's number counts its element's sites in the structure's order.", "The remaining notes are on the crystal's structure and ground state.", "The measured crystal that matches it was made under high pressure, and may be only metastable at normal pressure.", "A real form can lie above another if it is made at high pressure or temperature. DFT can also misrank two forms, as r²SCAN puts rutile above anatase, and hcp Co above bcc.", "The gap in r²SCAN is typically 20 to 30% too narrow, by our tests."], "structure": {"cell": {"a": 2.616, "b": 12.933, "c": 4.433}, "sites": [["P", "2a", 0, 0, 0], ["P", "4d", 0, 0.3176, 0.1532], ["N", "2b", 0, 0.5, 0.6971], ["N", "4d", 0, 0.1039, 0.7769], ["N", "4d", 0, 0.2249, 0.427]], "relaxed_in": "r²SCAN", "starting_structure": "a measured one from the Crystallography Open Database"}, "values": {"sites": {"P1": {"Vzz_1e21_V_per_m2": -5.64, "asymmetry": 0.09}, "P2": {"Vzz_1e21_V_per_m2": 3.33, "asymmetry": 0.06}, "N1": {"Vzz_1e21_V_per_m2": -5.24, "asymmetry": 0.53, "Vzz_axis": "along b", "isotope": "14N", "quadrupole_coupling_size_MHz": 2.59, "highest_NQR_line_MHz": 2.29}, "N2": {"Vzz_1e21_V_per_m2": -7.72, "asymmetry": 0.04, "Vzz_axis": "at 85° to its shortest bond (to P)", "isotope": "14N", "quadrupole_coupling_size_MHz": 3.82, "highest_NQR_line_MHz": 2.9}, "N3": {"Vzz_1e21_V_per_m2": -7.85, "asymmetry": 0.07, "Vzz_axis": "at 84° to its shortest bond (to P)", "isotope": "14N", "quadrupole_coupling_size_MHz": 3.88, "highest_NQR_line_MHz": 2.98}}}, "ground_state": {"method": "r²SCAN", "program": "dft", "energy_above_hull_meV_per_atom": 88, "magnetic_order": "none"}, "notes_on_the_results": {"notes": ["By Löwdin's projections, N1's p orbital along the axis of Vzz holds 1.67 electrons, and the two across it 1.40 each on average; N2's p orbital along the axis of Vzz holds 1.74 electrons, and the two across it 1.36 each on average; N3's p orbital along the axis of Vzz holds 1.74 electrons, and the two across it 1.35 each on average. These counts move charge from anions to cations, so they compare only between sites with like neighbours, and to about 0.03 electron. In our tests such counts followed large changes of a gradient, but not always those of about 10%.", "The remaining notes are on the crystal's structure and ground state.", "The crystal lies 88 meV per atom above another structure of this formula, one from the Materials Project in space group C2/c."]}, "run_times": {"this_property": ["r²SCAN single point with electric field gradients (8 atoms, 480 k-points): 7 s on 4 vCPUs (AMD EPYC).", "r²SCAN single point (8 atoms, 480 k-points): 8 s on 4 vCPUs (AMD EPYC).", "Together these used 60 vCPU-seconds."]}}